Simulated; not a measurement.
{"formula": "Ca6Zn2In", "space_group": "Immm", "property": "magnetic ground state among collinear orders", "method": {"name": "r²SCAN", "program": "dft", "known_error": "On metals with no moment on V to Ni or in an f shell in our tests, it told rightly whether a magnet has a net moment or is an antiferromagnet in 4 of 7, gave moments to 7 of 18 that have no magnetic order, and made weak magnets' moments several times too large. Its competing phases and elements may have used any of our builds. Put on one zero, their energies agreed within 0.13 meV per atom in nine of ten, but about one magnetic run in fifty ended in another state."}, "notes": ["The moments are spins alone, and a site's is that within a sphere whose radius is about 0.4 of its atom's shortest bond.", "A label such as Zn1 counts that element's sites, in the structure's order.", "r²SCAN can give a metal moments that are too large, or that the real one lacks, and can choose the wrong order."], "caution": "Some of these results are doubtful; see the notes after them.", "values": {"magnetic_order": "ferromagnetic", "kind_of_order_is_decided_in_this_method": false, "net_moment_μB_per_formula_unit": 0.08, "magnetisation_T": 0.003, "site_moments_μB": {"Zn1": 0.14, "In2": -0.03}, "spin_polarisation_at_fermi_level_percent": -1, "list_of_orders": [{"order": "weak moments", "energy_meV_per_magnetic_atom": 0}, {"order": "no moments", "energy_meV_per_magnetic_atom": 37}]}, "structure": {"cell": {"a": 9.973, "b": 10.333, "c": 10.984}, "sites": [["Ca", "8l", 0, 0.312, 0.2483], ["Ca", "8m", 0.1916, 0, 0.1647], ["Ca", "8n", 0.2824, 0.3198, 0], ["Zn", "4g", 0, 0.176, 0], ["Zn", "4i", 0, 0, 0.3829], ["In", "2b", 0, 0.5, 0.5], ["In", "2d", 0.5, 0, 0.5]], "relaxed_in": "r²SCAN", "starting_structure": "a calculated one from the Alexandria database"}, "ground_state": {"method": "r²SCAN", "program": "dft", "energy_above_hull_meV_per_atom": 18}, "notes_on_the_results": {"notes": ["By their coarse meshes of k-points, the list's energies can be several meV off.", "The polarisation is averaged over about 0.1 eV, and is negative since it favours the minority spin.", "The magnetic order is undecided, since no order with opposed spins was tried. The values are for parallel spins.", "This is the lowest state found from two collinear starts. The list's distances and energies, per magnetic atom, are from rougher runs with fewer k-points, on the structure relaxed from parallel spins. With the two compared states relaxed and with the full k-points, the best other state, which has no moments, lies 34 meV per magnetic atom higher. The atoms that count as magnetic here are half of the Zn."]}}